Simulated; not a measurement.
{"formula": "Ba2CaIrO6", "space_group": "Fm-3m", "property": "band gap", "method": {"name": "HSE06, without phonons or spin–orbit coupling", "program": "dft", "known_error": "In our one test on a magnet of a 4d or 5d metal HSE06's gap was about 2 eV wider than the measured one, and in 44 magnetic insulators of 3d metals it missed by 0.7 eV on average."}, "notes": ["Whether the gap is direct is judged in the zone of the magnetic cell, which is twice as large as the crystal's primitive cell and folds its bands.", "Spin–orbit coupling, which is left out, may change this gap.", "The remaining notes are on the crystal's structure and ground state.", "The magnetic orders were compared without spin–orbit coupling, which is strong on Ir, and can change which is lowest.", "r²SCAN can choose the wrong magnetic order, or give one to a crystal that really has none."], "caution": "Some of these results are doubtful; see the notes after them.", "values": {"band_gap_eV": 1.7, "gap_type": "indirect", "least_direct_gap_eV": 1.85, "band_gap_with_spin_orbit_eV": null}, "structure": {"cell": {"a": 8.37}, "sites": [["Ba", "8c", 0.25, 0.25, 0.25], ["Ca", "4a", 0, 0, 0], ["Ir", "4b", 0.5, 0.5, 0.5], ["O", "24e", 0.2698, 0, 0]], "relaxed_in": "r²SCAN", "starting_structure": "a measured one from the Crystallography Open Database"}, "ground_state": {"method": "r²SCAN", "program": "dft", "energy_above_hull_meV_per_atom": 0, "band_gap_eV": 0.53, "band_gap_with_spin_orbit_eV": 0.58, "magnetic_order": "antiferromagnetic"}, "notes_on_the_results": {"notes": ["HSE06 can hold up moments and open a false gap in a compound of a 4d or 5d metal that is really a metal, as many ruthenates and molybdates are.", "HSE06 with spin–orbit coupling isn't set up here for magnets. The change that the coupling makes in r²SCAN would leave a gap of 1.74 eV, but what it does to this partly filled shell there needn't hold in HSE06."]}, "run_times": {"this_property": ["HSE06 single point with band energies (20 atoms, 32 k-points, bands at 2 k-points, spin-polarised): 4.5 min on 16 vCPUs (Intel Xeon)."]}}